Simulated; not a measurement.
{"formula": "K2UI2Cl4", "space_group": "C2/m", "property": "electric field gradients and quadrupole couplings", "method": {"name": "r²SCAN+U (U = 1 eV on uranium)", "program": "dft", "known_error": "In our tests on 74 crystals, none a known magnet or with a U, 83 quadrupole couplings lay typically 10% from the measured ones, but small ones can be far off, and in four salts with nearly degenerate d orbitals Fe's Mössbauer splittings were mostly 1.6 to 3 times too large."}, "notes": ["The gradients are for atoms at rest. Vzz is the tensor's principal value of largest size. A coupling is the size of eQVzz/h, for the isotope's tabulated quadrupole moment Q (Stone, IAEA, INDC(NDS)-0833, 2021).", "Spin–orbit coupling is left out, which can move the gradients at and beside U and I. In our tests it moved some heavy elements' by next to nothing, and Bi's in Bi₂Se₃ by over half.", "The gradients are those of the magnetic state, whose order, uneven filling of the orbitals or slight distortion can give a site a gradient or an asymmetry that the structure's symmetry forbids. Where it makes a site's atoms differ, the largest is given. An NQR line leaves out the hyperfine field of that order, which would split it.", "The remaining notes are on the crystal's structure and ground state.", "The ground state's moments on uranium are the spins alone, without the orbital moments that spin–orbit coupling brings. The real moments on uranium, and their order, may be quite different, or they may vanish.", "In our tests on UO₂, CeO₂ and CeF₃, the gap in r²SCAN+U was about 1 to 3 eV too narrow (against the measured gaps in Chen and Kaltsoyannis, J. Phys. Chem. C 126, 11426, 2022; Lukens et al., Chemical Science, 2023; and Itoh et al., Journal of Luminescence, 2009).", "With spin–orbit coupling a gap in r²SCAN+U is usually too narrow, so it needn't be nearer the real one than the gap without.", "r²SCAN+U can choose the wrong magnetic order, or give one to a crystal that really has none."], "caution": "The crystal's structure or ground state is in some doubt; see the notes after the results.", "values": {"sites": {"K": {"Vzz_1e21_V_per_m2": 0.54, "asymmetry": 0.18, "isotope": "39K", "quadrupole_coupling_size_MHz": 0.793, "highest_NQR_line_MHz": 0.399}, "U": {"Vzz_1e21_V_per_m2": null}, "I": {"Vzz_1e21_V_per_m2": 13.0, "asymmetry": 0.17, "isotope": "127I", "quadrupole_coupling_size_MHz": 217, "highest_NQR_line_MHz": 64.7}, "Cl": {"Vzz_1e21_V_per_m2": 2.69, "asymmetry": 0.07, "Vzz_axis": "towards a neighbouring U", "isotope": "35Cl", "quadrupole_coupling_size_MHz": 5.32, "highest_NQR_line_MHz": 2.66}}}, "structure": {"cell": {"a": 13.416, "b": 7.419, "c": 8.12, "beta": 123.46}, "sites": [["K", "4i", 0.2462, 0, 0.79], ["U", "2a", 0, 0, 0], ["I", "4i", 0.2574, 0, 0.3602], ["Cl", "8j", 0.0631, 0.2463, 0.844]], "relaxed_in": "r²SCAN+U (U = 1 eV on uranium)", "starting_structure": "a calculated one from the Alexandria database"}, "ground_state": {"method": "r²SCAN+U", "program": "dft", "energy_above_hull_meV_per_atom": 9, "magnetic_order": "ferromagnetic", "kind_of_order_is_decided_in_this_method": false}, "notes_on_the_results": {"notes": ["In 10²¹ V/m², Vzz comes out as +14.5 (asymmetry 0.51) at U. That isn't given as a value, since the f shell may be partly filled, and this calculation can't be relied on for which of its orbitals are filled.", "Among the atoms of Cl, Vzz lies along 2 different directions.", "By Löwdin's projections, Cl's p orbital along the axis of Vzz holds 1.75 electrons, and the two across it 1.85 each on average. These counts move charge from anions to cations, so they compare only between sites with like neighbours, and to about 0.03 electron. In our tests an imbalance of under 0.2 electron followed the gradient poorly.", "The remaining notes are on the crystal's structure and ground state.", "The magnetic order is undecided, since the lowest states are too close to rank with confidence. The spins lie 7.4 Å or more apart and hardly couple, so they would be paramagnetic at all but the lowest temperatures.", "The gap depends on the order: in r²SCAN+U and on the same k-points, another state, with opposed spins and no net moment, has a gap that is 0.08 eV wider.", "The electrons with a U may settle in several states, and this is the lowest that a search found in this cell."]}, "run_times": {"this_property": ["r²SCAN+U single point with electric field gradients (9 atoms, 128 k-points, spin-polarised): 64 s on 16 vCPUs (Intel Xeon).", "r²SCAN+U single point (9 atoms, 128 k-points, spin-polarised): 43 s on 16 vCPUs (Intel Xeon).", "Together these used 29 vCPU-minutes."]}}